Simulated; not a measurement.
{"material": "amorphous Al₀.₆Sr₀.₄O₁.₃ on InAs", "family": "amorphous insulators on silicon, germanium and other cubic channels", "design": {"channel": "InAs", "host": "Al", "guest": "Sr", "share": 0.4, "nitrogen": 0}, "what": "band alignment of amorphous Al₀.₆Sr₀.₄O₁.₃ and InAs(001), as the mean of 10 stacks", "method": "A stack is periodic, with two abrupt interfaces on InAs(001), and has no native oxide, interlayer or hydrogen. No fixed charge is added. Both of the channel's faces end in In. The insulator has just enough extra anions to take the electrons of the faces' cut bonds. The insulator was melted and quenched between the faces by the learned potential PET-MAD, with every mass set to 25 u, under restraints that keep the channel whole, its back bonds free of anions, the anions apart and the film unpolarised. Then r²SCAN relaxed it for up to about eight steps at one k-point, with the channel's inner planes held, and lined up the two sides by the potentials at their atoms. The insulator's edges are medians over 6 cells of the glass alone, which PET-MAD quenched and r²SCAN relaxed. They are from PBE0 with 1/ε∞ of exact exchange, in one snapshot of PET-MAD's zero-point and 300 K vibrations. The channel's edges are HSE06's at r²SCAN's lattice, with the valence edge raised as spin–orbit coupling raises r²SCAN's. The code is our DFT code, but for the channel's lattice and spin–orbit shift and the glass's ε∞, which are VASP's. VASP is version 6.6.1, in our patched build r9 for the channel, and our patched build r10 for the permittivity. Stacks and cells of the glass are tested by their structures, with limits of our own, and those that fail are left out of the means. A stack fails if no chain of bonds leads through its insulator, if it holds a molecule of N₂, or if it partly crystallised. A cell of the glass fails for either of the last two reasons, and also counts as partly crystallised if neighbouring cations' bond-order vectors q₆ overlap by over 0.5 on average. One with a bond between two anions is also run in r²SCAN on 2×2×2 k-points, and fails unless it has a gap of at least 0.5 eV there. Any that fail several tests are counted under only one. The method's own check against measurements was made without these tests. PET-MAD gives forces in two ways, as the gradient of its energy and by a quicker direct prediction, which needn't agree with it. The glass alone was quenched with the gradient. The stacks, and the glasses in the method's own check against measurements, were quenched with the direct forces. On average, the middles of the stacks' films are 93% as dense as the glass. The optical permittivity is from r²SCAN in VASP.", "check_against_measurements": {"summary": "This method failed its check, against internal photoemission from one group on 12 channels and photoemission from seven groups on silicon. Between channels, a change in the insulator's conduction edge over the channel's valence edge was 0.68 eV off (root mean square), where 0.5 was allowed and predicting no change gives 0.70. A change of insulator was 0.69 eV off for electrons, against 0.64, and 0.87 for holes, against 0.92. Without silica, both were about twice as far off as predicting no change. Against internal photoemission, the conduction edges of insulators other than silica lay 0.5 eV too low on silicon, on average, and 0.5 eV too high on germanium. Barriers for holes were 0.7 eV too high on average, and Al₂O₃'s and HfO₂'s on silicon 0.9 to 2.3 eV too high. Nine of the alloy channels weren't compared, SiGe among them. The channel's gap, which the barrier for electrons subtracts, is unchecked, as are the density, the permittivity and the bonds.", "properties": {}}, "caveats": ["The potential feels no long-range field, and it sets where the ions near the interface end up, and so the interface's dipole. Melting eight pairs again in r²SCAN moved their mean barriers by up to 0.7 eV, and the standard errors leave that out.", "A stack has a gap if r²SCAN gives it over 0.3 eV at its one k-point. The others are averaged in, and the mean is unsound if they are the majority.", "By our own rule, a cell is partly crystallised if its cations' strongest Bragg peak is over half a perfect crystal's. Glassy ones have 0.15 to 0.4 of it, and some lie between.", "The hybrid's gaps of these glasses can miss those of real films by about 2 eV either way. Silica's is 9.9 eV against a measured 8.9 (Afanas'ev and Stesmans, 2000)."], "against_photoemission": "This very pair wasn't compared. In the check's Al₂O₃ on InAs, the insulator's conduction edge over the channel's valence edge is 0.26 eV above one group's measured value, and the barrier for holes is 0.80 eV above what follows from that group's gap of the insulator. This design may miss by another amount.", "percent_of_stacks_with_a_gap": 100.0, "channel_gap_ev": 0.236, "values": {"electron_barrier_ev": 3.324, "hole_barrier_ev": 2.855, "insulator_gap_ev": 6.415, "density_g_cm3": 3.455, "optical_permittivity": 2.726}, "standard_errors_of_sampling": {"electron_barrier_ev": 0.129, "hole_barrier_ev": 0.123, "insulator_gap_ev": 0.104, "density_g_cm3": 0.026, "optical_permittivity": 0.016}, "standard_deviation_between_stacks_ev": 0.325, "with_the_glass_edges_from": {"r2scan": {"electron_barrier_ev": 2.535, "hole_barrier_ev": 1.044}, "hse06": {"electron_barrier_ev": 2.757, "hole_barrier_ev": 1.829}, "dielectric_dependent_pbe0_at_rest": {"electron_barrier_ev": 3.415, "hole_barrier_ev": 2.996}}, "tests_of_the_structures": {"stacks": {"calculated": 10, "passed": 10}, "cells_of_the_glass": {"calculated": 6, "passed": 6}}, "definitions": "The barrier for holes is the channel's valence edge less the insulator's, and that for electrons is the insulator's conduction edge less the channel's. By our own rule, the glass's valence edge passes over one filled level for every 20 anions, which in oxides usually puts it 0.2 to 0.7 eV under the highest, and with nitrogen can put it further. Its conduction edge passes over up to as many empty levels that are spread over fewer than ten atoms.", "run_times": ["r²SCAN and HSE06 on the channel's crystal in our DFT code (8 atoms): 52 s on 16 vCPUs (AMD EPYC).", "melt and quench of the insulator on the channel with PET-MAD, 10 runs (268 atoms): 600 to 1,744 s each on 16 vCPUs (AMD EPYC, Intel Xeon).", "r²SCAN relaxation of the stack in our DFT code, 10 runs (268 atoms): 335 to 1,149 s each on 16 vCPUs (AMD EPYC, Intel Xeon).", "melt, quench and vibrations of the glass with PET-MAD, on its energy's gradient, 6 runs (115 atoms): 4,241 to 4,320 s each on 4 vCPUs (AMD EPYC).", "r²SCAN relaxation of the glass in our DFT code, 6 runs (115 atoms): 135 to 462 s each on 16 vCPUs (AMD EPYC, Intel Xeon).", "levels of the glass in our DFT code, once with HSE06 and twice with dielectric-dependent PBE0, 6 runs (115 atoms): 207 to 743 s each on 16 vCPUs (AMD EPYC, Intel Xeon)."]}